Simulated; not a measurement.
{"formula": "Ru", "space_group": "Fmm2", "property": "electric field gradients and quadrupole couplings", "method": {"name": "r²SCAN", "program": "dft", "known_error": "In our tests on 74 crystals, 83 quadrupole couplings of various elements lay typically 10% from the measured ones, and within 25% four times in five, though small ones can be far off."}, "notes": ["The gradients are for atoms at rest. Vzz is the tensor's principal value of largest size. A coupling is the size of eQVzz/h, for the isotope's tabulated quadrupole moment Q (Stone, IAEA, INDC(NDS)-0833, 2021). A site's number counts its element's sites in the structure's order."], "values": {"sites": {"Ru1": {"Vzz_1e21_V_per_m2": -2.19, "asymmetry": 0.09, "Vzz_axis": "along b", "isotope": "101Ru", "quadrupole_coupling_size_MHz": 24.4, "highest_NQR_line_MHz": 7.3}, "Ru2": {"Vzz_1e21_V_per_m2": -2.31, "asymmetry": 0.38, "Vzz_axis": "along a (towards a neighbouring Ru)", "isotope": "101Ru", "quadrupole_coupling_size_MHz": 25.7, "highest_NQR_line_MHz": 7.52}}}, "structure": {"cell": {"a": 2.702, "b": 13.008, "c": 4.66}, "sites": [["Ru", "4a", 0, 0, 0], ["Ru", "8c", 0, 0.161, 0.3253]], "relaxed_in": "r²SCAN", "starting_structure": "a calculated one from the Alexandria database"}, "ground_state": {"method": "r²SCAN", "program": "dft", "energy_above_hull_meV_per_atom": 116, "magnetic_order": "none"}, "notes_on_the_results": {"notes": ["By Löwdin's projections, Ru1's d orbitals hold 7.16 electrons, and dxy + dx²−y² − (dxz + dyz)/2 − dz² is +0.02, with z along the axis of Vzz; Ru2's d orbitals hold 7.19 electrons, and dxy + dx²−y² − (dxz + dyz)/2 − dz² is −0.02, with z along the axis of Vzz. These counts move charge from anions to cations, so they compare only between sites with like neighbours, and to about 0.03 electron. A positive imbalance makes Vzz more positive, but uneven p orbitals, which aren't counted, often outweigh it.", "The remaining notes are on the crystal's structure and ground state.", "Another structure of this formula, a measured one (COD 9017842) in space group P6_3/mmc, lies 114 meV per atom below the crystal."]}, "run_times": {"this_property": ["r²SCAN single point with electric field gradients (3 atoms, 25,920 k-points): 36 s on 16 vCPUs (AMD EPYC).", "r²SCAN single point with electric field gradients (3 atoms, 10,000 k-points): 47 s on 4 vCPUs (AMD EPYC).", "r²SCAN single point (3 atoms, 5,145 k-points): 38 s on 4 vCPUs (AMD EPYC).", "Together these used 15 vCPU-minutes."]}}